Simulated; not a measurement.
{"formula": "CuZn2GaSe4", "space_group": "I-42m", "property": "Seebeck coefficient against doping and temperature", "of": {"carriers": "holes"}, "method": {"name": "Boltzmann equation at a constant relaxation time, on HSE06's bands with spin–orbit coupling, as our own script fitted them to its levels and r²SCAN's", "program": "The DFT code and BoltzTraP2 26.3.1", "known_error": "In our tests on 16 doped crystals with gaps under 1 eV in r²SCAN, it missed 66 measured coefficients by 20 μV/K in the median, and nine in ten by under 70."}, "notes": ["BoltzTraP2 interpolated the bands from 134 k-points that symmetry leaves distinct, and misses further points near the edges by about 2 meV.", "Each mass is that of one parabolic band with as many holes and the same conductivity or Seebeck coefficient.", "The values without an axis are for grains of all orientations side by side.", "While one sign of carrier conducts, the coefficient depends on how the relaxation time changes with energy, and not on its length. The second set of values has scattering in proportion to the density of states, which in doped crystals missed measurements by more, nearly always falling short, and sometimes had the wrong sign.", "Doping only moves the Fermi level in the static crystal's bands, which is crude at 10²¹ per cm³. Phonon drag and polarons are left out, and whether the crystal can be so doped or so heated isn't calculated.", "The remaining notes are on the crystal's structure and ground state.", "r²SCAN puts Cu's and Ag's filled d levels too high, so such a compound's gap is typically 0.6 to 1.1 eV too narrow, and can close."], "caution": "Some of these results are doubtful; see the notes after them.", "structure": {"cell": {"a": 5.641, "c": 11.197}, "sites": [["Cu", "2a", 0, 0, 0], ["Zn", "4d", 0, 0.5, 0.25], ["Ga", "2b", 0, 0, 0.5], ["Se", "8i", 0.2492, 0.2492, 0.1226]], "relaxed_in": "r²SCAN", "starting_structure": "a calculated one from the Materials Project"}, "values": {"net_doping_per_cm3": [1e+18, 1e+19, 1e+20, 1e+21], "seebeck_coefficient_microvolt_per_K": {"300 K": [483, 294, 139, 55], "600 K": [614, 417, 234, 104], "900 K": [690, 492, 301, 143]}, "seebeck_coefficient_with_scattering_by_density_of_states_microvolt_per_K": {"300 K": [366, 186, 75, 20], "600 K": [506, 312, 144, 43], "900 K": [584, 387, 202, 67]}, "seebeck_coefficient_by_axis_microvolt_per_K": {"a": {"300 K": [494, 302, 139, 56], "600 K": [616, 419, 234, 105], "900 K": [691, 494, 302, 144]}, "c": {"300 K": [465, 280, 139, 53], "600 K": [610, 414, 233, 102], "900 K": [688, 490, 300, 142]}}, "conductivity_over_relaxation_time_1e18_per_ohm_m_s": {"300 K": [0.04, 0.39, 3.6, 31], "600 K": [0.035, 0.35, 3.4, 30], "900 K": [0.032, 0.32, 3.2, 29]}, "conductivity_over_relaxation_time_by_axis_1e18_per_ohm_m_s": {"a": {"300 K": [0.038, 0.37, 3.6, 30], "600 K": [0.035, 0.34, 3.4, 30], "900 K": [0.032, 0.32, 3.2, 29]}, "c": {"300 K": [0.045, 0.42, 3.6, 31], "600 K": [0.036, 0.36, 3.4, 31], "900 K": [0.033, 0.33, 3.2, 29]}}, "undoped_seebeck_coefficient_microvolt_per_K": {"900 K": -685}, "undoped_seebeck_coefficient_with_scattering_by_density_of_states_microvolt_per_K": {"900 K": -962}, "undoped_seebeck_coefficient_by_axis_microvolt_per_K": {"a": {"900 K": -688}, "c": {"900 K": -679}}, "undoped_conductivity_over_relaxation_time_1e18_per_ohm_m_s": {"900 K": 9.9e-05}, "undoped_conductivity_over_relaxation_time_by_axis_1e18_per_ohm_m_s": {"a": {"900 K": 9.9e-05}, "c": {"900 K": 9.9e-05}}, "undoped_carriers_of_each_sign_per_cm3": {"900 K": 470000000000000.0}, "fermi_level_below_the_valence_band_top_eV": {"300 K": [-0.07, -0.01, 0.08, 0.27], "600 K": [-0.21, -0.09, 0.04, 0.25], "900 K": [-0.39, -0.21, -0.02, 0.23]}, "conductivity_mass_in_electron_masses": {"300 K": [0.71, 0.72, 0.78, 0.92], "600 K": [0.8, 0.81, 0.83, 0.93], "900 K": [0.87, 0.87, 0.89, 0.97]}, "seebeck_mass_in_electron_masses": {"300 K": [0.92, 0.97, 1.2, 1.9], "600 K": [1.3, 1.3, 1.4, 1.9], "900 K": [1.5, 1.5, 1.6, 1.9]}, "highest_power_factor_over_relaxation_time_1e10_W_per_m_K2_s": {"300 K": 9.2, "600 K": 33, "900 K": 60}, "doping_at_that_power_factor_per_cm3": {"300 K": 1e+21, "600 K": 1e+21, "900 K": 1e+21}, "seebeck_coefficient_at_that_power_factor_microvolt_per_K": {"300 K": 55, "600 K": 104, "900 K": 143}, "with_a_coefficient_of_at_least_100_microvolt_per_K": {"highest_power_factor_over_relaxation_time_1e10_W_per_m_K2_s": {"300 K": 7.4}, "doping_at_that_power_factor_per_cm3": {"300 K": 2e+20}, "seebeck_coefficient_at_that_power_factor_microvolt_per_K": {"300 K": 101}}, "gap_of_these_bands_eV": 1.73}, "ground_state": {"method": "r²SCAN", "program": "dft", "energy_above_hull_meV_per_atom": 4, "magnetic_order": "none"}, "notes_on_the_results": {"notes": ["The bands are r²SCAN's, corrected by a fit to HSE06's own levels at 36 k-points. Near the edges the fit misses a point that is left out of it by about 4 meV, on average.", "The bands have a gap of 1.73 eV, against a gap of 1.00 eV in r²SCAN with spin–orbit coupling.", "Within 0.3 eV of their top, the valence bands have maxima at Γ (one valley) and at Γ (one valley, 0.05 eV lower).", "The undoped values hang on the gap, and the coefficient above all on the assumption that electrons and holes have the same relaxation time. At 900 K they hold only for a perfect crystal, since a real one's defects can outnumber so few carriers. At 900 K the coefficient can be tens of μV/K off, since the sums count no state over 18 kT from the Fermi level. At 300 and 600 K the gap is too wide for the sums to give them.", "The highest power factor is sought among the dopings of 10¹⁷ to 10²¹ per cm³ that give the coefficient the carriers' own sign, and leave the Fermi level within 0.5 eV of the gap. At 300, 600 and 900 K it is still rising at one of those limits. At 300 K its coefficient is under 100 μV/K in size, so the carriers' own conduction of heat would leave a poor thermoelectric."]}, "run_times": {"this_property": ["r²SCAN+SOC single point with band energies, 4 runs (8 atoms, 75 k-points): from 11 s (bands at 16 k-points) to 23 s (bands at 68 k-points) on 16 vCPUs, summing to 67 s.", "r²SCAN+SOC single point with band energies, 4 runs (8 atoms, 75 k-points): from 26 s (bands at 3 k-points) to 30 s (bands at 6 k-points) on 4 vCPUs (AMD EPYC), summing to 1.9 min.", "Gaussian-process model of a hybrid's correction to the bands, 3 runs: 1 s each on 4 vCPUs (AMD EPYC), summing to 3 s.", "HSE06+SOC single point with band energies, 2 runs (8 atoms, 3×3×3 k-mesh, light settings): 2.5 min (bands at 12 k-points) and 3.1 min (bands at 18 k-points) on 16 vCPUs (AMD EPYC).", "BoltzTraP2, band interpolation and Boltzmann transport (8 atoms, 10 bands, 134 irreducible k-points): 7 s on 4 vCPUs (AMD EPYC).", "BoltzTraP2, band interpolation and search for valleys (8 atoms, 10 bands, 134 irreducible k-points): 7 s on 4 vCPUs (AMD EPYC).", "Together these used 1.9 vCPU-hours."]}}